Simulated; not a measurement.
{"formula": "Li4Al3Ge3O12Br", "space_group": "P-43n", "property": "surface energy and band edges", "of": {"face": "(3 1 1)", "terminations": ["O (out of Li2O4Br), with AlGe (out of Al3Ge3) at 0.83 Å, LiO4 (out of LiO8) at 1.11 Å, Li2O4 (out of Li2O4Br) at 1.37 Å and Li at 1.95 Å beneath it as cut", "Br (out of Li2O4Br), with 4 O (out of LiO8) at 0.47 Å, Al2Ge2 (out of Al3Ge3) at 0.65 Å, Li at 0.84 Å, Li2O3Br (out of Li2O4Br) at 1.38 Å and LiO8 at 1.72 Å beneath it as cut"]}, "method": {"name": "r²SCAN on a slab", "program": "dft"}, "notes": ["The cut isn't flat, but goes round some atoms.", "The cut breaks 3.2 Li–O (2.00 Å), 2.4 Al–O (1.75 Å), 2.4 Ge–O (1.75 Å) and 1.6 Li–Br (2.68 Å) bonds per nm², for the two new faces together.", "The slab's two sides differ, so its energy and stress are their means, and any pair of numbers is in the order of the terminations.", "The slab is bare and stoichiometric. A learned potential (PET-OMat) chose its cut.", "The remaining notes are on the crystal's structure and ground state.", "The gap in r²SCAN is typically 20 to 30% too narrow, by our tests."], "caution": "Some of these results are doubtful; see the notes after them.", "values": {"mean_surface_energy_J_per_m2": null, "ionisation_energy_eV": null, "electron_affinity_eV": null}, "structure": {"cell": {"a": 8.645}, "sites": [["Li", "8e", 0.1791, 0.1791, 0.1791], ["Al", "6c", 0.25, 0.5, 0], ["Ge", "6d", 0.25, 0, 0.5], ["O", "24i", 0.0971, 0.3621, 0.6384], ["Br", "2a", 0, 0, 0]], "relaxed_in": "r²SCAN", "starting_structure": "a calculated one from the Materials Project", "slab": {"atoms": 276, "thickness_A": 15.6, "surface_cell": {"a": 12.23, "b": 21.18, "gamma": 73.2}}}, "ground_state": {"method": "r²SCAN", "program": "dft", "energy_above_hull_meV_per_atom": 2, "magnetic_order": "none"}, "notes_on_the_results": {"notes": ["As cut, the slab has an electric field inside, from a polar cut or from charge that passes between its sides, and it wasn't relaxed. Another termination of this face needn't have one. Such a field tilts a slab's levels, and makes its energy depend on its thickness. So its figures are unreliable, and none is given as a value."], "on_the_method": {"known_error": "None applies, since it gives no value."}}, "run_times": {"this_property": ["The learned potential PET-OMat, first guess at the structure, which DFT may not use (46 atoms): 10 s on 4 vCPUs (AMD EPYC).", "The learned potential PET-OMat, screening and relaxations of candidate slabs, 8 runs: from 9 s (at most 128 atoms) to 9.4 min (at most 200 atoms, 6 faces) on 16 vCPUs, summing to 32 min.", "r²SCAN single point, 22 runs: from 13 s (92 atoms, 2 k-points, cell with vacuum) to 19 min (276 atoms, 15 k-points, cell with vacuum) on 16 vCPUs (AMD EPYC), summing to 1.7 h.", "r²SCAN single point, 5 runs (46 atoms): from 20 s (3×3×3 k-mesh) to 75 s (42 k-points) on 4 vCPUs (AMD EPYC), summing to 3.6 min.", "r²SCAN relaxation in a fixed cell, 2 runs (4 k-points, cell with vacuum): 56 s (92 atoms, 8 steps) and 72 s (138 atoms, 7 steps) on 16 vCPUs (AMD EPYC).", "r²SCAN single point with band energies (138 atoms, 6 k-points, bands at 17 k-points, cell with vacuum): 2.5 min on 16 vCPUs (AMD EPYC).", "r²SCAN single point with band energies (46 atoms, 3×3×3 k-mesh, bands at 1 k-point): 17 s on 4 vCPUs (AMD EPYC).", "HSE06 single point with band energies (46 atoms, 3×3×3 k-mesh, bands at 1 k-point): 31 s on 32 vCPUs (AMD EPYC).", "HSE06 single point (92 atoms, 2 k-points, cell with vacuum): 78 s on 16 vCPUs (AMD EPYC).", "Together these used 38 vCPU-hours.", "These runs were for 8 cuts of its faces together."]}}